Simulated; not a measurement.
{"formula": "ScMoO4F", "space_group": "C2/m", "property": "refractive index and optical absorption", "method": {"name": "r²SCAN by independent particles, moved to HSE06's gap, without excitons, local fields, phonons or spin–orbit coupling", "program": "dft", "known_error": "In our tests on 54 crystals with direct gaps over 1.2 eV, it missed the refractive index measured below the gap by 3% on average, while Abbe numbers were about a quarter too high, and absorption near the edge was often only half the measured."}, "notes": ["The onsets share the error of HSE06's gap. In our tests on 35 oxides of early transition metals to which it gave over 4 eV, HSE06's gap was always wider than the measured one, mostly an edge of absorption, by 1.0 eV on average.", "Coordinates of k are in the reciprocal axes of the conventional cell.", "The remaining notes are on the crystal's structure and ground state.", "In a wide-gap oxide of Ti, V, Nb, Ta, Mo or W, the gap in r²SCAN is typically 0 to 15% below the measured edge of absorption, by our tests."], "caution": "The crystal's structure or ground state is in some doubt; see the notes after the results.", "values": {"refractive_index_at_long_wavelengths": 1.83, "electronic_permittivity": 3.35, "refractive_index_at_589_nm": 1.87, "refractive_index_at_589_nm_by_polarisation": {"at 25° from a": 1.85, "at 54° from c": 1.86, "along b": 1.91}, "birefringence_at_long_wavelengths": 0.055, "birefringence_at_589_nm": 0.061, "abbe_number": 28, "onset_of_direct_absorption_at_1_per_μm_eV": 5.29, "onset_above_band_gap_eV": 0.03, "onset_of_direct_absorption_at_10_per_μm_eV": 5.58, "direct_absorption_at_589_nm_per_μm": 0, "efficiency_of_an_ideal_solar_cell_0.5_μm_thick_by_direct_absorption_percent": 0.0}, "structure": {"cell": {"a": 9.131, "b": 7.046, "c": 8.259, "beta": 118.76}, "sites": [["Sc", "4i", 0.178, 0, 0.1868], ["Mo", "4i", 0.3645, 0, 0.7054], ["O", "4i", 0.2321, 0, 0.464], ["O", "4i", 0.4257, 0, 0.2482], ["O", "8j", 0.1734, 0.296, 0.1975], ["F", "4i", 0.0756, 0, 0.9075]], "relaxed_in": "r²SCAN", "starting_structure": "a calculated one from the Open Quantum Materials Database"}, "ground_state": {"method": "r²SCAN", "program": "dft", "energy_above_hull_meV_per_atom": 19, "magnetic_order": "none"}, "notes_on_the_results": {"notes": ["Every transition is moved up by 1.10 eV, which makes the least direct gap 5.29 eV, as in HSE06. The band gap in HSE06 is 5.26 eV, and without phonons nothing is absorbed between the two.", "The transition across r²SCAN's least direct gap, at the zone-boundary point k = (0, 0, 0.5), is weak: its Kane energy 2|p|²/m is 0.77 eV, as a mean over polarisations. The first transition at that point whose mean Kane energy is 1 eV or more lies 0.50 eV higher.", "Some polarisation reaches 1 per μm at 5.29 eV, and at 5.54 eV all of them do, a spread of 0.25 eV. The first polarisation lies at 29° from a and the last at 48° from a, 77° apart.", "Up to 12 eV, the mean ε₂, smoothed by 0.1 eV, has peaks of 6.4 at 6.2 eV, 3.4 at 7.9 eV and 3.4 at 10.8 eV.", "The remaining notes are on the crystal's structure and ground state.", "The crystal's relaxation moved far from the starting structure."]}, "run_times": {"this_property": ["HSE06 single point with band energies (14 atoms, 36 k-points, bands at 6 k-points): 13 s on 16 vCPUs (AMD EPYC).", "r²SCAN single point with independent-particle optics (14 atoms, 75 k-points, 124 bands, k·p interpolation between the k-points): 70 s on 4 vCPUs (AMD EPYC).", "r²SCAN single point with independent-particle optics (14 atoms, 75 k-points, 1 k-point for the optics, 47 empty bands): 22 s on 4 vCPUs (AMD EPYC).", "Together these used 9.6 vCPU-minutes."]}}